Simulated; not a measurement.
{"material": "amorphous Nb₀.₆Hf₀.₄O₂.₃ on Si", "family": "amorphous insulators on silicon, germanium and other cubic channels", "design": {"channel": "Si", "host": "Nb", "guest": "Hf", "share": 0.4, "nitrogen": 0}, "what": "one periodic stack of amorphous Nb₀.₆Hf₀.₄O₂.₃ and Si(001), with two interfaces", "formula": "Hf13Nb20O92Si88", "method": "A stack is periodic, with two abrupt interfaces on Si(001), and has no native oxide, interlayer, hydrogen or fixed charge. The insulator has just enough extra anions to take the electrons of the faces' cut bonds. The insulator was melted and quenched between the faces by the learned potential PET-MAD, with every mass set to 25 u, under restraints that keep the channel whole, its back bonds free of anions, the anions apart and the film unpolarised. Then r²SCAN relaxed it for up to about eight steps at one k-point, with the channel's inner planes held, and lined up the two sides by the potentials at their atoms. The insulator's edges are medians over 6 cells of the glass alone, which PET-MAD quenched and r²SCAN relaxed. They are from PBE0 with 1/ε∞ of exact exchange, in one snapshot of PET-MAD's zero-point and 300 K vibrations. The channel's edges are HSE06's at r²SCAN's lattice, with the valence edge raised as spin–orbit coupling raises r²SCAN's. The code is our DFT code, but for the channel's lattice and spin–orbit shift and the glass's ε∞, which are VASP's.", "check_against_measurements": {"summary": "This method failed its check, against internal photoemission from one group on 12 channels and photoemission from seven groups on silicon. Between channels, a change in the insulator's conduction edge over the channel's valence edge was 0.68 eV off (root mean square), where 0.5 was allowed and predicting no change gives 0.70. A change of insulator was 0.69 eV off for electrons, against 0.64, and 0.87 for holes, against 0.92. Without silica, both were about twice as far off as predicting no change. Against internal photoemission, the conduction edges of insulators other than silica lay 0.5 eV too low on silicon, on average, and 0.5 eV too high on germanium. Barriers for holes were 0.7 eV too high on average, and Al₂O₃'s and HfO₂'s on silicon 0.9 to 2.3 eV too high. Nine of the alloy channels weren't compared, SiGe among them. The channel's gap, which the barrier for electrons subtracts, is unchecked, as are the density, the permittivity and the bonds.", "properties": {}}, "caveats": ["The potential feels no long-range field, and it sets where the ions near the interface end up, and so the interface's dipole. Melting eight pairs again in r²SCAN moved their mean barriers by up to 0.7 eV, and the standard errors leave that out.", "A stack has a gap if r²SCAN gives it over 0.3 eV at its one k-point. The others are averaged in, and the mean is unsound if they are the majority.", "By our own rule, a cell is partly crystallised if its cations' strongest Bragg peak is over half a perfect crystal's. Glassy ones have 0.15 to 0.4 of it, and some lie between.", "The hybrid's gaps of these glasses can miss those of real films by about 2 eV either way. Silica's is 9.9 eV against a measured 8.9 (Afanas'ev and Stesmans, 2000)."], "this_stack": {"electron_barrier_ev": 0.421, "hole_barrier_ev": 3.672, "r2scan_gap_at_one_k_point_ev": 0.404}, "mean_of_all_stacks": {"electron_barrier_ev": 0.234, "hole_barrier_ev": 3.859, "percent_with_a_gap": 60.0}, "partly_crystallised": false, "strongest_bragg_peak_of_the_cations": 0.319, "mean_atom_of_the_channel_faces": {"bonds_to_insulator_anions": 2.062, "bonds_to_insulator_cations": 0.0, "bonds_along_the_face": 0.0, "share_with_under_four_bonds": 0.0}, "largest_force_left_ev_angstrom": 0.233, "quench_ps": 14.1, "structure_from_learned_potential": {"lattice_angstrom": [[10.88, 0.0, 0.0], [0.0, 10.88, 0.0], [0.0, 0.0, 30.823]], "sites_fractional": [["Si", 0.979, 0.9847, 0.4439], ["Si", 0.2731, 0.2811, 0.442], ["Si", 0.9699, 0.4964, 0.4458], ["Si", 0.2756, 0.768, 0.4374], ["Si", 0.4764, 0.9808, 0.436], ["Si", 0.7598, 0.289, 0.4491], ["Si", 0.4722, 0.4952, 0.4372], ["Si", 0.7703, 0.7817, 0.4384], ["Si", 0.1199, 0.3852, 0.4017], ["Si", 0.3717, 0.1329, 0.3968], ["Si", 0.1233, 0.8792, 0.3989], ["Si", 0.3711, 0.6289, 0.3911], ["Si", 0.624, 0.3831, 0.3987], ["Si", 0.8696, 0.1359, 0.4038], ["Si", 0.627, 0.8824, 0.3946], ["Si", 0.8719, 0.6302, 0.397], ["Si", 0.0002, 0.2525, 0.3565], ["Si", 0.2483, 0.0029, 0.3536], ["Si", 0.0024, 0.7514, 0.3537], ["Si", 0.2434, 0.4985, 0.3524], ["Si", 0.5038, 0.2524, 0.3537], ["Si", 0.7545, 0.01, 0.3539], ["Si", 0.5046, 0.7523, 0.3514], ["Si", 0.7492, 0.5029, 0.3532], ["Si", 0.125, 0.125, 0.3088], ["Si", 0.375, 0.375, 0.3088], ["Si", 0.125, 0.625, 0.3088], ["Si", 0.375, 0.875, 0.3088], ["Si", 0.625, 0.125, 0.3088], ["Si", 0.875, 0.375, 0.3088], ["Si", 0.625, 0.625, 0.3088], ["Si", 0.875, 0.875, 0.3088], ["Si", 0.0, 0.0, 0.2647], ["Si", 0.25, 0.25, 0.2647], ["Si", 0.0, 0.5, 0.2647], ["Si", 0.25, 0.75, 0.2647], ["Si", 0.5, 0.0, 0.2647], ["Si", 0.75, 0.25, 0.2647], ["Si", 0.5, 0.5, 0.2647], ["Si", 0.75, 0.75, 0.2647], ["Si", 0.125, 0.375, 0.2206], ["Si", 0.375, 0.125, 0.2206], ["Si", 0.125, 0.875, 0.2206], ["Si", 0.375, 0.625, 0.2206], ["Si", 0.625, 0.375, 0.2206], ["Si", 0.875, 0.125, 0.2206], ["Si", 0.625, 0.875, 0.2206], ["Si", 0.875, 0.625, 0.2206], ["Si", 0.0, 0.25, 0.1765], ["Si", 0.25, 0.0, 0.1765], ["Si", 0.0, 0.75, 0.1765], ["Si", 0.25, 0.5, 0.1765], ["Si", 0.5, 0.25, 0.1765], ["Si", 0.75, 0.0, 0.1765], ["Si", 0.5, 0.75, 0.1765], ["Si", 0.75, 0.5, 0.1765], ["Si", 0.125, 0.125, 0.1324], ["Si", 0.375, 0.375, 0.1324], ["Si", 0.125, 0.625, 0.1324], ["Si", 0.375, 0.875, 0.1324], ["Si", 0.625, 0.125, 0.1324], ["Si", 0.875, 0.375, 0.1324], ["Si", 0.625, 0.625, 0.1324], ["Si", 0.875, 0.875, 0.1324], ["Si", 0.9972, 0.9994, 0.0866], ["Si", 0.2533, 0.2498, 0.0859], ["Si", 0.999, 0.4981, 0.0877], ["Si", 0.2498, 0.7523, 0.0888], ["Si", 0.502, 0.9971, 0.0884], ["Si", 0.7527, 0.2468, 0.0867], ["Si", 0.4973, 0.4957, 0.0879], ["Si", 0.7521, 0.7524, 0.0889], ["Si", 0.1238, 0.3769, 0.0419], ["Si", 0.3806, 0.1172, 0.0424], ["Si", 0.1276, 0.8748, 0.0433], ["Si", 0.3705, 0.6247, 0.0454], ["Si", 0.6199, 0.366, 0.0435], ["Si", 0.8674, 0.1153, 0.0398], ["Si", 0.6356, 0.8824, 0.0448], ["Si", 0.8731, 0.6254, 0.0447], ["Si", 0.0212, 0.2226, 0.0007], ["Si", 0.2346, 0.0156, 0.9976], ["Si", 0.0174, 0.7329, 0.0015], ["Si", 0.2241, 0.5299, 0.9991], ["Si", 0.5222, 0.2177, 0.9964], ["Si", 0.7306, 0.0104, 0.9831], ["Si", 0.5217, 0.7334, 0.0076], ["Si", 0.719, 0.5217, 0.0049], ["O", 0.956, 0.8005, 0.9591], ["Nb", 0.6037, 0.6467, 0.8324], ["O", 0.5228, 0.0294, 0.484], ["O", 0.0343, 0.0882, 0.7731], ["Hf", 0.4302, 0.4424, 0.7567], ["O", 0.1031, 0.8248, 0.5422], ["O", 0.2131, 0.4703, 0.5316], ["O", 0.8938, 0.0329, 0.698], ["O", 0.5472, 0.0038, 0.579], ["O", 0.0046, 0.5723, 0.4893], ["O", 0.1186, 0.3047, 0.7898], ["O", 0.1779, 0.9992, 0.719], ["O", 0.2961, 0.9794, 0.5395], ["Hf", 0.5479, 0.1747, 0.7662], ["Hf", 0.3511, 0.9509, 0.6889], ["O", 0.6889, 0.881, 0.953], ["Nb", 0.1038, 0.9933, 0.5457], ["O", 0.4555, 0.4241, 0.8803], ["Nb", 0.3458, 0.3635, 0.9131], ["O", 0.9352, 0.7897, 0.8594], ["O", 0.5113, 0.8927, 0.6656], ["Nb", 0.8394, 0.8107, 0.9128], ["O", 0.5154, 0.5772, 0.4785], ["O", 0.1184, 0.6306, 0.9853], ["O", 0.1609, 0.6022, 0.6925], ["O", 0.9796, 0.0052, 0.5866], ["O", 0.5784, 0.8117, 0.8045], ["Nb", 0.2461, 0.0384, 0.888], ["O", 0.0351, 0.0313, 0.4906], ["O", 0.9061, 0.5663, 0.6387], ["Hf", 0.4055, 0.9139, 0.7996], ["Hf", 0.9062, 0.1871, 0.8008], ["Hf", 0.0099, 0.9313, 0.733], ["O", 0.6762, 0.5013, 0.8613], ["O", 0.701, 0.7356, 0.4817], ["O", 0.7728, 0.6499, 0.8095], ["O", 0.9955, 0.2487, 0.8562], ["O", 0.7627, 0.6524, 0.5587], ["O", 0.87, 0.3887, 0.4586], ["Nb", 0.6077, 0.6532, 0.525], ["Nb", 0.9181, 0.1504, 0.9035], ["Hf", 0.7218, 0.9576, 0.8132], ["O", 0.3511, 0.8249, 0.7421], ["O", 0.5245, 0.6955, 0.8857], ["O", 0.9449, 0.4677, 0.8814], ["Nb", 0.7665, 0.5423, 0.6055], ["O", 0.077, 0.0482, 0.8954], ["Hf", 0.1373, 0.6354, 0.5276], ["O", 0.3026, 0.752, 0.8154], ["O", 0.0311, 0.1714, 0.6442], ["O", 0.4632, 0.8013, 0.9638], ["O", 0.203, 0.4117, 0.8719], ["O", 0.2628, 0.0208, 0.8238], ["O", 0.2865, 0.4814, 0.9548], ["O", 0.7784, 0.3498, 0.7059], ["O", 0.043, 0.5774, 0.8165], ["O", 0.5634, 0.2574, 0.6103], ["O", 0.3137, 0.0801, 0.6438], ["O", 0.6078, 0.3581, 0.7721], ["O", 0.7862, 0.6598, 0.9135], ["Nb", 0.2583, 0.652, 0.643], ["O", 0.2425, 0.6982, 0.4816], ["O", 0.3808, 0.2703, 0.7749], ["O", 0.6545, 0.457, 0.6452], ["O", 0.2981, 0.1936, 0.8921], ["O", 0.5335, 0.7678, 0.5585], ["O", 0.691, 0.2647, 0.4955], ["Nb", 0.7905, 0.4438, 0.9008], ["O", 0.5766, 0.4961, 0.5547], ["Nb", 0.0738, 0.4087, 0.8359], ["Hf", 0.2179, 0.1581, 0.7599], ["O", 0.2285, 0.2268, 0.4878], ["O", 0.1619, 0.6353, 0.5958], ["O", 0.8395, 0.0341, 0.9421], ["O", 0.4484, 0.2805, 0.9567], ["O", 0.4957, 0.564, 0.801], ["O", 0.6965, 0.8789, 0.8742], ["Nb", 0.5391, 0.8474, 0.9113], ["Nb", 0.8846, 0.0602, 0.6393], ["O", 0.9777, 0.8115, 0.6838], ["O", 0.4201, 0.9329, 0.8803], ["O", 0.1335, 0.1257, 0.9929], ["O", 0.1686, 0.158, 0.5713], ["O", 0.8752, 0.8796, 0.4543], ["O", 0.3784, 0.873, 0.4487], ["Nb", 0.2544, 0.6853, 0.7641], ["O", 0.7764, 0.1916, 0.6379], ["O", 0.7838, 0.3919, 0.5767], ["O", 0.0823, 0.7581, 0.7619], ["O", 0.2551, 0.344, 0.6137], ["O", 0.4967, 0.3994, 0.6945], ["O", 0.6209, 0.1143, 0.9764], ["O", 0.5488, 0.0403, 0.8122], ["O", 0.4024, 0.6063, 0.7171], ["Nb", 0.198, 0.2075, 0.6439], ["O", 0.7838, 0.2699, 0.8965], ["O", 0.849, 0.0624, 0.8486], ["O", 0.4175, 0.5976, 0.6309], ["O", 0.2729, 0.9798, 0.9478], ["O", 0.7411, 0.1221, 0.7776], ["O", 0.6522, 0.6772, 0.6391], ["Hf", 0.6103, 0.8537, 0.616], ["O", 0.9788, 0.2499, 0.9503], ["Nb", 0.6385, 0.2776, 0.6629], ["Nb", 0.5405, 0.5721, 0.6777], ["Hf", 0.2603, 0.3053, 0.5474], ["O", 0.3803, 0.3847, 0.4534], ["O", 0.8676, 0.8717, 0.7785], ["Hf", 0.9818, 0.6392, 0.6913], ["O", 0.2652, 0.5185, 0.776], ["O", 0.4401, 0.235, 0.5402], ["O", 0.8661, 0.3697, 0.7939], ["O", 0.2159, 0.247, 0.7041], ["O", 0.5792, 0.1638, 0.7025], ["O", 0.6492, 0.5738, 0.7276], ["O", 0.3963, 0.0505, 0.7484], ["Hf", 0.6231, 0.3246, 0.5525], ["Nb", 0.4435, 0.0562, 0.5375], ["O", 0.6167, 0.6251, 0.9903], ["Nb", 0.7621, 0.4481, 0.7517], ["Nb", 0.9341, 0.7074, 0.8043], ["O", 0.7684, 0.9341, 0.6242], ["O", 0.2677, 0.8165, 0.6528], ["O", 0.8948, 0.5817, 0.7437], ["O", 0.7746, 0.4555, 0.962]]}, "structure_after_r2scan": {"lattice_angstrom": [[10.88, 0.0, 0.0], [0.0, 10.88, 0.0], [0.0, 0.0, 30.823]], "sites_fractional": [["Si", 0.9801, 0.9762, 0.441], ["Si", 0.2684, 0.276, 0.4416], ["Si", 0.9704, 0.4873, 0.4454], ["Si", 0.2741, 0.7617, 0.4369], ["Si", 0.4705, 0.9806, 0.4402], ["Si", 0.7629, 0.2797, 0.4448], ["Si", 0.4716, 0.4848, 0.4367], ["Si", 0.7696, 0.7799, 0.4369], ["Si", 0.1189, 0.3819, 0.4011], ["Si", 0.3693, 0.1287, 0.3979], ["Si", 0.1239, 0.8728, 0.3976], ["Si", 0.373, 0.6241, 0.3917], ["Si", 0.624, 0.3779, 0.3977], ["Si", 0.8728, 0.1303, 0.4021], ["Si", 0.624, 0.8857, 0.3967], ["Si", 0.8725, 0.6263, 0.3978], ["Si", 0.0002, 0.2509, 0.3553], ["Si", 0.2478, 0.0005, 0.3532], ["Si", 0.0003, 0.7481, 0.3531], ["Si", 0.2435, 0.4971, 0.3522], ["Si", 0.5007, 0.2489, 0.3536], ["Si", 0.7525, 0.0073, 0.3536], ["Si", 0.5041, 0.7527, 0.3522], ["Si", 0.7487, 0.5015, 0.3529], ["Si", 0.125, 0.125, 0.3088], ["Si", 0.375, 0.375, 0.3088], ["Si", 0.125, 0.625, 0.3088], ["Si", 0.375, 0.875, 0.3088], ["Si", 0.625, 0.125, 0.3088], ["Si", 0.875, 0.375, 0.3088], ["Si", 0.625, 0.625, 0.3088], ["Si", 0.875, 0.875, 0.3088], ["Si", 0.0, 0.0, 0.2647], ["Si", 0.25, 0.25, 0.2647], ["Si", 0.0, 0.5, 0.2647], ["Si", 0.25, 0.75, 0.2647], ["Si", 0.5, 0.0, 0.2647], ["Si", 0.75, 0.25, 0.2647], ["Si", 0.5, 0.5, 0.2647], ["Si", 0.75, 0.75, 0.2647], ["Si", 0.125, 0.375, 0.2206], ["Si", 0.375, 0.125, 0.2206], ["Si", 0.125, 0.875, 0.2206], ["Si", 0.375, 0.625, 0.2206], ["Si", 0.625, 0.375, 0.2206], ["Si", 0.875, 0.125, 0.2206], ["Si", 0.625, 0.875, 0.2206], ["Si", 0.875, 0.625, 0.2206], ["Si", 0.0, 0.25, 0.1765], ["Si", 0.25, 0.0, 0.1765], ["Si", 0.0, 0.75, 0.1765], ["Si", 0.25, 0.5, 0.1765], ["Si", 0.5, 0.25, 0.1765], ["Si", 0.75, 0.0, 0.1765], ["Si", 0.5, 0.75, 0.1765], ["Si", 0.75, 0.5, 0.1765], ["Si", 0.125, 0.125, 0.1324], ["Si", 0.375, 0.375, 0.1324], ["Si", 0.125, 0.625, 0.1324], ["Si", 0.375, 0.875, 0.1324], ["Si", 0.625, 0.125, 0.1324], ["Si", 0.875, 0.375, 0.1324], ["Si", 0.625, 0.625, 0.1324], ["Si", 0.875, 0.875, 0.1324], ["Si", 0.9986, 0.999, 0.0868], ["Si", 0.2539, 0.2494, 0.0862], ["Si", 0.0001, 0.4974, 0.0882], ["Si", 0.252, 0.7509, 0.0892], ["Si", 0.5023, 0.9972, 0.0884], ["Si", 0.7538, 0.246, 0.0871], ["Si", 0.499, 0.4945, 0.088], ["Si", 0.7523, 0.7521, 0.0892], ["Si", 0.1252, 0.3765, 0.0422], ["Si", 0.3825, 0.1194, 0.0421], ["Si", 0.1309, 0.8752, 0.0441], ["Si", 0.373, 0.6236, 0.0456], ["Si", 0.6233, 0.366, 0.0436], ["Si", 0.871, 0.117, 0.0398], ["Si", 0.6354, 0.8813, 0.0447], ["Si", 0.8748, 0.6254, 0.0455], ["Si", 0.0246, 0.2231, 0.0013], ["Si", 0.2362, 0.0163, 0.9986], ["Si", 0.0221, 0.7313, 0.0039], ["Si", 0.2258, 0.5291, 0.0009], ["Si", 0.5271, 0.2182, 0.9969], ["Si", 0.7342, 0.0104, 0.9875], ["Si", 0.5257, 0.7294, 0.0082], ["Si", 0.7246, 0.5206, 0.0053], ["O", 0.9598, 0.8015, 0.9615], ["Nb", 0.6146, 0.6411, 0.8328], ["O", 0.4946, 0.0286, 0.4905], ["O", 0.039, 0.0881, 0.7713], ["Hf", 0.4535, 0.4408, 0.7497], ["O", 0.0788, 0.8015, 0.5419], ["O", 0.2368, 0.4671, 0.5337], ["O", 0.9016, 0.0086, 0.6938], ["O", 0.5047, 0.9752, 0.5832], ["O", 0.0133, 0.5505, 0.4907], ["O", 0.1431, 0.3003, 0.7924], ["O", 0.1885, 0.9842, 0.7225], ["O", 0.2874, 0.9213, 0.5315], ["Hf", 0.5577, 0.164, 0.7636], ["Hf", 0.3591, 0.9159, 0.6947], ["O", 0.6978, 0.8786, 0.9546], ["Nb", 0.1077, 0.965, 0.5412], ["O", 0.4499, 0.4349, 0.88], ["Nb", 0.3512, 0.366, 0.9151], ["O", 0.9447, 0.7898, 0.8622], ["O", 0.5192, 0.8612, 0.6698], ["Nb", 0.8417, 0.8112, 0.9168], ["O", 0.515, 0.5605, 0.4798], ["O", 0.1207, 0.6295, 0.9856], ["O", 0.1519, 0.5515, 0.6855], ["O", 0.9851, 0.0045, 0.5813], ["O", 0.5878, 0.809, 0.806], ["Nb", 0.2501, 0.0387, 0.89], ["O", 0.0447, 0.018, 0.4874], ["O", 0.9127, 0.545, 0.629], ["Hf", 0.4151, 0.9095, 0.806], ["Hf", 0.9105, 0.1815, 0.8007], ["Hf", 0.0182, 0.922, 0.7329], ["O", 0.677, 0.4973, 0.8638], ["O", 0.6956, 0.7332, 0.4798], ["O", 0.7839, 0.6425, 0.8095], ["O", 0.9987, 0.2494, 0.8555], ["O", 0.7802, 0.6235, 0.5497], ["O", 0.8675, 0.3822, 0.4581], ["Nb", 0.6172, 0.6374, 0.5224], ["Nb", 0.923, 0.1486, 0.9049], ["Hf", 0.7268, 0.9554, 0.8149], ["O", 0.3422, 0.797, 0.7538], ["O", 0.5334, 0.6972, 0.8857], ["O", 0.9439, 0.4758, 0.8755], ["Nb", 0.7799, 0.5054, 0.5936], ["O", 0.08, 0.0495, 0.8961], ["Hf", 0.1432, 0.6214, 0.5278], ["O", 0.3115, 0.7527, 0.8333], ["O", 0.058, 0.1321, 0.6432], ["O", 0.4696, 0.7989, 0.9639], ["O", 0.2002, 0.4086, 0.8749], ["O", 0.2707, 0.0233, 0.8252], ["O", 0.29, 0.4814, 0.9563], ["O", 0.7864, 0.3327, 0.7021], ["O", 0.075, 0.5844, 0.8137], ["O", 0.5888, 0.2169, 0.6062], ["O", 0.3316, 0.052, 0.6519], ["O", 0.6194, 0.3442, 0.7702], ["O", 0.7921, 0.6592, 0.9148], ["Nb", 0.2703, 0.6162, 0.6454], ["O", 0.2393, 0.6939, 0.4817], ["O", 0.3955, 0.2646, 0.7679], ["O", 0.6692, 0.4302, 0.6368], ["O", 0.3001, 0.1936, 0.8954], ["O", 0.5472, 0.7456, 0.5593], ["O", 0.6921, 0.2433, 0.49], ["Nb", 0.7974, 0.4423, 0.9012], ["O", 0.6009, 0.4739, 0.5536], ["Nb", 0.0819, 0.4046, 0.8353], ["Hf", 0.23, 0.1476, 0.7613], ["O", 0.2207, 0.2265, 0.4884], ["O", 0.1765, 0.6265, 0.5968], ["O", 0.8422, 0.039, 0.9436], ["O", 0.4625, 0.2847, 0.9554], ["O", 0.5171, 0.5605, 0.7975], ["O", 0.7031, 0.8784, 0.8758], ["Nb", 0.5456, 0.847, 0.9124], ["Nb", 0.8922, 0.0429, 0.6352], ["O", 0.0016, 0.787, 0.6878], ["O", 0.4294, 0.9371, 0.8812], ["O", 0.1354, 0.1254, 0.9912], ["O", 0.2279, 0.1127, 0.5676], ["O", 0.8752, 0.875, 0.4546], ["O", 0.3778, 0.8653, 0.4476], ["Nb", 0.2425, 0.6812, 0.7862], ["O", 0.804, 0.1842, 0.6367], ["O", 0.8007, 0.3548, 0.5681], ["O", 0.0857, 0.7738, 0.7722], ["O", 0.2528, 0.3181, 0.6134], ["O", 0.5138, 0.3654, 0.6873], ["O", 0.6235, 0.1126, 0.9773], ["O", 0.5571, 0.0402, 0.814], ["O", 0.408, 0.5688, 0.7018], ["Nb", 0.2168, 0.1804, 0.6474], ["O", 0.79, 0.2707, 0.8957], ["O", 0.8535, 0.0602, 0.8495], ["O", 0.4257, 0.5633, 0.6212], ["O", 0.2764, 0.977, 0.9486], ["O", 0.7502, 0.1117, 0.7765], ["O", 0.6596, 0.6591, 0.6333], ["Hf", 0.6075, 0.8396, 0.6159], ["O", 0.9814, 0.2525, 0.9505], ["Nb", 0.6469, 0.2538, 0.6602], ["Nb", 0.5515, 0.5457, 0.6645], ["Hf", 0.2716, 0.2978, 0.5468], ["O", 0.3777, 0.3768, 0.4534], ["O", 0.8711, 0.864, 0.7806], ["Hf", 0.9841, 0.6136, 0.6832], ["O", 0.2947, 0.5239, 0.776], ["O", 0.443, 0.2323, 0.5408], ["O", 0.8787, 0.3616, 0.7895], ["O", 0.2207, 0.2341, 0.7054], ["O", 0.5983, 0.1372, 0.7009], ["O", 0.6402, 0.5431, 0.7224], ["O", 0.4088, 0.0285, 0.7509], ["Hf", 0.6262, 0.297, 0.5468], ["Nb", 0.4025, 0.0403, 0.5434], ["O", 0.6213, 0.6228, 0.9898], ["Nb", 0.7708, 0.4364, 0.7463], ["Nb", 0.9419, 0.713, 0.8089], ["O", 0.7642, 0.9276, 0.62], ["O", 0.2779, 0.7783, 0.6614], ["O", 0.8956, 0.565, 0.7364], ["O", 0.7844, 0.4554, 0.9623]]}, "definitions": "The barrier for holes is the channel's valence edge less the insulator's, and that for electrons is the insulator's conduction edge less the channel's. By our own rule, the glass's valence edge passes over one filled level for every 20 anions, which in oxides usually puts it 0.2 to 0.7 eV under the highest, and with nitrogen can put it further. Its conduction edge passes over up to as many empty levels that are spread over fewer than ten atoms.", "run_times": ["r²SCAN and HSE06 on the channel's crystal in our DFT code (8 atoms): 26 s on 16 vCPUs (Intel Xeon).", "melt, quench and vibrations of the glass with PET-MAD, 6 runs (99 atoms): 2,102 to 2,988 s each on 4 vCPUs (AMD EPYC).", "r²SCAN relaxation of the glass in our DFT code, 6 runs (99 atoms): 211 to 707 s each on 16 vCPUs (AMD EPYC, Intel Xeon).", "levels of the glass in our DFT code, once with HSE06 and twice with dielectric-dependent PBE0, 6 runs (99 atoms): 361 to 695 s each on 16 vCPUs (AMD EPYC, Intel Xeon).", "melt and quench of the insulator on the channel with PET-MAD, 10 runs (213 atoms): 526 to 1,252 s each on 16 vCPUs (AMD EPYC, Intel Xeon).", "r²SCAN relaxation of the stack in our DFT code, 10 runs (213 atoms): 160 to 534 s each on 16 vCPUs (AMD EPYC, Intel Xeon)."]}